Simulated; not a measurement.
{"formula": "Tl5PSe4Cl2", "space_group": "Amm2", "property": "electric field gradients and quadrupole couplings", "method": {"name": "r²SCAN+rVV10", "program": "dft", "known_error": "In our tests on 74 crystals, 83 quadrupole couplings of various elements lay typically 10% from the measured ones, and within 25% four times in five, though small ones can be far off."}, "notes": ["The gradients are for atoms at rest. Vzz is the tensor's principal value of largest size. A coupling is the size of eQVzz/h, for the isotope's tabulated quadrupole moment Q (Stone, IAEA, INDC(NDS)-0833, 2021). A site's number counts its element's sites in the structure's order.", "Spin–orbit coupling is left out, which can move the gradients at and beside Tl. In our tests it moved some heavy elements' by next to nothing, and Bi's in Bi₂Se₃ by over half.", "We haven't compared a gradient at Tl1 and Tl2 with measurement, so the known error doesn't cover it.", "The remaining notes are on the crystal's structure and ground state.", "Without spin–orbit coupling, a narrow gap in r²SCAN+rVV10 of a compound of Sb, Te, Hg or Tl can be too wide as well as too narrow.", "With spin–orbit coupling a gap in r²SCAN+rVV10 is usually too narrow, so it needn't be nearer the real one than the gap without."], "caution": "The crystal's structure or ground state is in some doubt; see the notes after the results.", "values": {"sites": {"Tl1": {"Vzz_1e21_V_per_m2": -4.38, "asymmetry": 0.37}, "Tl2": {"Vzz_1e21_V_per_m2": -6.53, "asymmetry": 0.73}, "P": {"Vzz_1e21_V_per_m2": -0.21, "asymmetry": 0.3}, "Se1": {"Vzz_1e21_V_per_m2": 42.7, "asymmetry": 0.09}, "Se2": {"Vzz_1e21_V_per_m2": 42.1, "asymmetry": 0.06}, "Cl": {"Vzz_1e21_V_per_m2": -2.58, "asymmetry": 0.2, "Vzz_axis": "at 79° to its shortest bond (to Tl)", "isotope": "35Cl", "quadrupole_coupling_size_MHz": 5.1, "highest_NQR_line_MHz": 2.57}}}, "structure": {"cell": {"a": 9.558, "b": 9.688, "c": 7.843}, "sites": [["Tl", "2a", 0, 0, 0], ["Tl", "8f", 0.2515, 0.1815, 0.422], ["P", "2b", 0.5, 0, -0.0229], ["Se", "4c", 0.3087, 0, 0.8175], ["Se", "4e", 0.5, 0.1884, 0.1359], ["Cl", "4d", 0, 0.2925, 0.1909]], "relaxed_in": "r²SCAN+rVV10", "starting_structure": "a calculated one from the Alexandria database"}, "ground_state": {"method": "r²SCAN+rVV10", "program": "dft", "energy_above_hull_meV_per_atom": 44, "magnetic_order": "none"}, "notes_on_the_results": {"notes": ["By Löwdin's projections, Cl's p orbital along the axis of Vzz holds 1.85 electrons, and the two across it 1.79 each on average. These counts move charge from anions to cations, so they compare only between sites with like neighbours, and to about 0.03 electron. In our tests an imbalance of under 0.2 electron followed the gradient poorly.", "The remaining notes are on the crystal's structure and ground state.", "The crystal's relaxation moved far from the starting structure."]}, "run_times": {"this_property": ["r²SCAN+rVV10 single point with electric field gradients (12 atoms, 108 k-points): 43 s on 4 vCPUs (Intel Xeon).", "r²SCAN+rVV10 single point (12 atoms, 108 k-points): 56 s on 4 vCPUs (Intel Xeon).", "Together these used 6.6 vCPU-minutes."]}}